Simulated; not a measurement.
{"formula": "YPuO4", "space_group": "P4/mmm", "property": "relaxed structure and formation energy", "method": {"name": "r²SCAN+U (U = 1 eV on Pu)", "program": "dft", "known_error": "On 18 oxides and halides of Np and Pu in our tests, each left out of the fit of its elements' energies, it missed measured formation enthalpies by 0.04 eV per atom on average, but, partly against estimated enthalpies, it put some halides 0.05 to 0.27 too low."}, "notes": ["A learned potential took the relaxation's first steps, and DFT finished it. No distortion of lower symmetry was looked for, except any that an order of spins or orbitals brings, so the crystal may be unstable against one.", "The values with spin–orbit coupling rest on a further run, with no atom moved and the spins started along c. All the others leave it out.", "The hull is built from a list of measured and predicted phases of these elements, in the same method. Most of those were relaxed by a learned potential and then loosely by DFT, which in a few left the potential's cell as it was.", "The energies of the metals with a U, and of O₂, F₂ and Cl₂, each have a shift that is fitted to measured formation enthalpies.", "The density takes Pu's mass number as 244.", "The formation energy is relative to hcp Y (ferromagnetic in r²SCAN, unlike the real metal; the moments lower that metal by about 40 meV per Y atom), Pu's fitted energy and O₂'s fitted energy.", "The moments on plutonium are the spins alone, without the orbital moment, which opposes the spin and is usually as large or larger. The real moments on plutonium, and their order, may be quite different, or they may vanish.", "Plutonium has no stable isotope, so this crystal is radioactive.", "The formation energy isn't corrected for spin–orbit coupling.", "In our tests on NpO₂ and PuO₂, the gap in r²SCAN+U was 0.9 to 1.4 eV too narrow (against the measured gaps in McCleskey et al., J. Appl. Phys. 113, 013515, 2013).", "r²SCAN+U can choose the wrong magnetic order, or give one to a crystal that really has none."], "caution": "Some of these results are doubtful; see the notes after them.", "structure": {"cell": {"a": 3.749, "c": 5.341}, "sites": [["Y", "1a", 0, 0, 0], ["Pu", "1d", 0.5, 0.5, 0.5], ["O", "4i", 0, 0.5, 0.2619]], "relaxed_in": "r²SCAN+U (U = 1 eV on Pu)", "before_relaxation": {"source": "a calculated one, made by putting other elements into a structure from the Materials Project or the Crystallography Open Database and relaxing it with the learned potential PET-OMat", "space_group": "P4/mmm", "cell": {"a": 3.768, "c": 5.351}, "sites": [["Y", "1a", 0, 0, 0], ["Pu", "1d", 0.5, 0.5, 0.5], ["O", "4i", 0, 0.5, 0.2617]]}}, "values": {"formation_energy_eV_per_atom": -3.491, "energy_above_hull_meV_per_atom": 41, "band_gap_eV": 0.66, "gap_is_direct": false, "least_direct_gap_eV": 0.82, "density_g_per_cm3": 8.78, "volume_Å3_per_atom": 12.51, "magnetic_order": "ferromagnetic", "kind_of_order_is_decided_in_this_method": false, "net_moment_μB_per_formula_unit": 3.0, "band_gap_with_spin_orbit_eV": 0.65, "dimensions_of_bonding": 3, "is_polar": false, "nearest_neighbours_Å": {"Pu–O": 2.27, "Y–O": 2.34}, "neighbours": {"Y": "8 O at 2.34 Å [YO₈ cube]", "Pu": "8 O at 2.27 Å [PuO₈ cube]", "O": "2 Pu at 2.27 Å and 2 Y at 2.34 Å"}, "shortest_distances_of_other_pairs_Å": {"Y–Y": 3.75, "Pu–Pu": 3.75, "Y–Pu": 3.76}, "lowest_mixture_of_other_formulas": [{"formula": "Y2Pu3O10", "space_group": "P1", "share_of_atoms": 0.781, "formation_energy_eV_per_atom": -3.53, "structure_is_by_analogy": true}, {"formula": "Y6PuO12", "space_group": "R-3", "share_of_atoms": 0.198, "formation_energy_eV_per_atom": -3.74, "structure_is_by_analogy": true}, {"formula": "O2", "share_of_atoms": 0.021}], "energy_above_that_mixture_meV_per_atom": 7}, "notes_on_the_results": {"notes": ["Another state ties with parallel spins, which are shown by convention.", "Through its 8 O, Y shares edges with 4 Y and 8 Pu. Through its 8 O, Pu shares edges with 8 Y and 4 Pu.", "The crystal lies 41 meV per atom above another structure of this formula, one from OQMD in space group R-3m. That structure has a formation energy of −3.532 eV per atom and 12.6 Å³ per atom, and is listed with 6 atoms in its primitive cell. On its own mesh of k-points, that structure's gap is 1.4 eV in r²SCAN+U (a full calculation may find another magnetic order, and a gap that differs by about 1 eV).", "The relaxed crystal is itself among the listed phases, one built by analogy with a form of YUO₄.", "The magnetic order is undecided, since the lowest states are too close to rank with confidence.", "The gap depends on the order: in r²SCAN+U and on the same k-points, another state, with opposed spins and no net moment, has a gap that is 0.17 eV wider.", "Occupations of the f shells' natural orbitals, out of 1 for each spin, with U = 1 eV on Pu: Pu, majority 0.99, 0.98 × 2, 0.27, 0.24 × 2, 0.23 and minority 0.23, 0.13, 0.12 × 2, 0.06, 0.05 × 2. These 5f orbitals are found without spin–orbit coupling, which would mix them, so the real states are combinations of them.", "The electrons with a U may settle in several states, and this is the lowest that a search found in this cell.", "The band gap is indirect, from M to A. Both edges of the gap belong to the majority spin. The least direct gap within one spin lies at M."]}, "run_times": {"relaxation_and_ground_state": ["r²SCAN+U single point, 16 runs: from 9 s (6 atoms, 64 k-points, spin-polarised, light settings) to 44 s (12 atoms, 128 k-points, spin-polarised, light settings) on 4 vCPUs (Intel Xeon), summing to 6.7 min.", "r²SCAN+U single point (24 atoms, 64 k-points, spin-polarised, light settings): 23 s on 16 vCPUs (Intel Xeon).", "r²SCAN+U search for the lowest filling of the orbitals, 2 runs (6 atoms, 32 k-points, spin-polarised, light settings): 9 to 42 s each on 4 vCPUs (Intel Xeon).", "r²SCAN+U relaxation (6 atoms, 256 k-points, spin-polarised, 6 steps): 64 s on 4 vCPUs (Intel Xeon).", "r²SCAN+U single point with band energies, 4 runs (6 atoms, spin-polarised): from 14 s (150 k-points, bands at 13 k-points) to 47 s (512 k-points, bands at 157 k-points) on 4 vCPUs (Intel Xeon), summing to 2.0 min.", "r²SCAN+U+SOC single point with band energies (6 atoms, 150 k-points, bands at 13 k-points): 65 s on 4 vCPUs (Intel Xeon).", "Together these used 53 vCPU-minutes."]}}